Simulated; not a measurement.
{"formula": "NaCaPO4", "space_group": "Cmcm", "property": "effective masses", "method": {"name": "r²SCAN without spin–orbit coupling or phonons, as the bare bands' conductivity masses, averaged over each edge's carriers at 300 K", "program": "The DFT code and BoltzTraP2 26.3.1", "known_error": "We have no test on bands as narrow as its holes', whose masses depend strongly on the functional, and whose real carriers often hop as small polarons, while in our tests the electrons' masses of 12 semiconductors were 8% off HSE06's."}, "notes": ["A carrier's mass is the harmonic mean over directions.", "The distance to the next band is the least at one k-point, among the states within 0.1 eV of the edge.", "The remaining notes are on the crystal's structure and ground state.", "The gap in r²SCAN is typically 20 to 30% too narrow, by our tests."], "structure": {"cell": {"a": 5.583, "b": 8.907, "c": 7.068}, "sites": [["Na", "4c", 0, 0.3157, 0.25], ["Ca", "4a", 0, 0, 0], ["P", "4c", 0, 0.6511, 0.25], ["O", "8f", 0, 0.2515, 0.5722], ["O", "8g", 0.2257, 0.5473, 0.25]], "relaxed_in": "r²SCAN", "starting_structure": "a calculated one from the Open Quantum Materials Database"}, "values": {"electron_mass_mₑ": 0.51, "electron_masses_by_direction_mₑ": {"along c": 0.48, "along a": 0.52, "along b": 0.53}, "electron_density_of_states_mass_mₑ": 0.5, "effective_density_of_conduction_states_at_300_K_per_cm3": 9e+18, "conduction_bottom_at": "Γ", "distance_to_the_next_conduction_band_eV": 1.16, "hole_mass_mₑ": 4.7, "hole_masses_by_direction_mₑ": {"along a": 2.7, "along c": 4.0, "along b": 49}, "hole_density_of_states_mass_mₑ": 6.9, "effective_density_of_valence_states_at_300_K_per_cm3": 4.5e+20, "valence_top_at": "Γ", "distance_to_the_next_valence_band_eV": 0.03}, "ground_state": {"method": "r²SCAN", "program": "dft", "energy_above_hull_meV_per_atom": 11, "magnetic_order": "none"}, "notes_on_the_results": {"notes": ["The remaining notes are on the crystal's structure and ground state.", "The crystal lies 11 meV per atom above another structure of this formula, one from the Materials Project in space group Pna2_1."]}, "run_times": {"this_property": ["r²SCAN single point with band energies (14 atoms, 60 k-points, bands at 63 k-points): 13 s on 4 vCPUs (Intel Xeon).", "r²SCAN single point with band energies, 4 runs (14 atoms, 60 k-points): from 10 s (bands at 320 k-points) to 17 s (bands at 245 k-points) on 16 vCPUs (Intel Xeon), summing to 57 s.", "BoltzTraP2, band interpolation and Boltzmann transport (14 atoms, 5 bands, 460 irreducible k-points): 7 s on 4 vCPUs (AMD EPYC).", "Together these used 17 vCPU-minutes."]}}